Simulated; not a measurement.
{"formula": "CaNiSi", "space_group": "P2_13", "property": "plasma frequency and Fermi velocity", "method": {"name": "r²SCAN", "program": "The DFT code and BoltzTraP2 26.3.1", "known_error": "In our tests on 28 metals, its plasma frequencies missed the measured ones by 13% in the median and were mostly too high, most of all in the magnets Fe and FeSn, at 1.7 and 2.6 times the measured."}, "notes": ["BoltzTraP2 interpolated the bands from 69 irreducible k-points. The sums over the Fermi surface are at 300 K, without spin–orbit coupling. The plasma frequency is Drude's, unscreened. All electrons are taken to have one mean free path λ, which isn't calculated. Correlations that make electrons heavier are left out."], "structure": {"cell": {"a": 6.099}, "sites": [["Ca", "4a", 0.114, 0.114, 0.114], ["Ni", "4a", 0.8371, 0.8371, 0.8371], ["Si", "4a", 0.4093, 0.4093, 0.4093]], "relaxed_in": "r²SCAN", "starting_structure": "a calculated one from the Alexandria database"}, "values": {"plasma_frequency_eV": 2.69, "rms_fermi_velocity_1e5_m_per_s": 5.13, "resistivity_times_mean_free_path_1e-16_ohm_m2": 35.4}, "ground_state": {"method": "r²SCAN", "program": "dft", "energy_above_hull_meV_per_atom": 13, "magnetic_order": "none"}, "notes_on_the_results": {"notes": ["On their own k-mesh, these sums have 0.20 states per eV and atom at the Fermi level.", "The remaining notes are on the crystal's structure and ground state.", "The crystal lies 13 meV per atom above another structure of this formula, one built by analogy with a form of CaPdSi, in space group P2_1/c."]}, "run_times": {"this_property": ["r²SCAN single point with band energies (12 atoms, 250 k-points, bands at 35 k-points): 41 s on 4 vCPUs (Intel Xeon).", "r²SCAN single point with band energies, 2 runs (12 atoms, 250 k-points): 27 s (bands at 69 k-points) and 38 s (bands at 320 k-points) on 16 vCPUs (Intel Xeon).", "BoltzTraP2, band interpolation and Boltzmann transport, 2 runs (12 atoms, 8 bands): 3 s (35 irreducible k-points) and 3 s (69 irreducible k-points) on 4 vCPUs (AMD EPYC).", "Together these used 20 vCPU-minutes."]}}